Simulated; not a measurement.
{"material": "amorphous SiO₂/largely crystalline HfO₂ with an oxide layer of 75% Ti and 25% Mo", "family": "dipole layers between amorphous silica and largely crystalline hafnia", "design": {"dopant": "Ti", "codopant": "Mo", "share": 25}, "added_cations_1e14_per_cm2": {"Mo": 1.81, "Ti": 5.44}, "method": "Learned potentials made this structure. NEP89 quenched the two films, and PET-MAD relaxed them, and then, with every mass set to 25 u, melted the middle of the stack at 5000 K, held it at 3200 K for 4.5 ps, cooled it to 1400 K in 9 ps and then to 100 K, and relaxed it. r²SCAN at 500 eV (PAW, Γ point, dipole correction) then relaxed it for up to 12 steps, towards 0.12 eV/Å. Atoms tagged 0 stayed where the potentials put them, and those tagged 2 moved as one body. The undoped stacks' and crystalline oxides' values were calculated beforehand in the DFT code, with the same PAW files. A threshold shift is the vacuum step of a blank, which is the same stack with a layer of HfO₂, less this stack's.", "check_against_measurements": "This method missed its check: for six elements, differences between mean shifts were 0.32 V off, where 0.25 was allowed and predicting no change gives 0.44. That supports a large change's direction, and not its size. The other quantities are unchecked. No measured shift was compared for Mo. Measured with Ti alone, in other stacks: about +0.25 V for 1 nm of its oxide (Maeng et al., Applied Physics Letters 96, 082905, 2010).", "limits": "There is no silicon channel, gate metal or fixed charge, and the layer was put at the interface by hand. The potentials have no explicit long-range electrostatics. PET-MAD's energies favour large dipoles more than r²SCAN's do, so it probably exaggerates differences between layers. The slab's free faces can set its gap. The melt's height is fixed by an assumed volume for each oxide, which the added thickness mostly repeats.", "note": "This is one small glass. Its step scatters from glass to glass by 0.6 to 1.2 V, depending on the layer, so only the mean of many is a prediction. A state's shares are as the DFT code divides it among the atoms, and another division would give other shares.", "zero_of_the_shifts": "The blank only adds HfO₂ to HfO₂, which should shift nothing, yet its vacuum step lies 0.26 ± 0.05 V from that of the stack with no layer, for an unknown cause. So the zero of these shifts is unsure by about that much, and those from the blank were mostly more negative than the measured ones. This layer's mean shift is negative from the blank and positive from the stack with no layer, so the calculation doesn't show which way it moves a threshold.", "threshold_shift_of_all_cells_V": {"mean": -0.128, "standard_error": 0.061, "cells": 125, "mean_from_the_stack_with_no_layer": 0.131}, "r2SCAN": {"vacuum_step_hafnia_less_silica_eV": -1.516, "slab_gap_eV": 2.884, "highest_filled_state_shares": {"Si": 0.0, "O": 0.95, "Hf": 0.02, "Ti": 0.02, "Mo": 0.01}, "lowest_empty_state_shares": {"Si": 0.0, "O": 0.36, "Hf": 0.05, "Ti": 0.05, "Mo": 0.55}, "threshold_shift_V": 0.043, "largest_force_left_eV_per_angstrom": 0.161, "dopants": {"Mo": {"effective_coordination_number": 3.76, "oxygen_bond_angstrom": 1.778, "share_of_its_oxygens_on_Si": 0.0, "share_of_its_oxygens_on_Hf": 0.62}, "Ti": {"effective_coordination_number": 4.69, "oxygen_bond_angstrom": 1.903, "share_of_its_oxygens_on_Si": 0.05, "share_of_its_oxygens_on_Hf": 0.81}}, "Si_O_Si_bridges": 47, "oxygens_on_one_Si": 2, "O_O_bonds": 0}, "structure_from_the_learned_potentials": {"cell_angstrom": [10.5, 10.5, 29.0], "elements": "Si Si O O O O O Si O O Si O O O Si O O O Si O O Si Si O O O O Si O O O O Si O Si O Si O Si O O O O O Si O Si Si Si O O Si Si O O O O O O Si O O O O O Si O Si Si O Si O O O O Hf O Hf Hf Hf O O O O O O Hf Hf Hf O O O Hf Hf Hf O O O O O Hf O O O O Hf Hf O O Hf O Hf O O O Hf Hf O O O Hf Hf O O Hf O Hf Hf O Hf O Hf O O O O O O O O O O O O Ti O O O Ti O Mo O O O O Ti Mo O Ti O Ti O O O O Ti O O O O", "tags": "00011101010000001100100100011011000111101101111110000000010110110001011022212212211211211212211211212222111122221212121212111122212211111111222211111111111111111111111111", "positions_angstrom": [[7.484, 8.54, 6.018], [7.099, 0.85, 6.006], [1.597, 6.34, 5.676], [5.456, 0.356, 11.767], [5.392, 4.227, 12.054], [8.257, 0.145, 11.356], [4.735, 9.194, 8.684], [1.882, 8.99, 11.468], [6.748, 2.186, 5.14], [0.286, 1.001, 10.893], [2.865, 2.581, 6.143], [6.34, 3.605, 7.251], [8.898, 7.745, 6.065], [1.711, 3.65, 5.706], [1.023, 4.974, 6.317], [5.766, 0.5, 6.906], [2.907, 4.927, 12.264], [8.476, 5.501, 12.216], [5.43, 6.338, 5.782], [4.28, 2.982, 5.503], [6.746, 2.407, 10.768], [6.027, 9.98, 8.157], [9.657, 0.68, 7.837], [9.877, 3.299, 11.186], [5.428, 6.012, 7.397], [2.886, 7.628, 7.632], [1.308, 4.886, 7.919], [4.006, 3.844, 12.841], [1.773, 6.164, 10.117], [9.919, 5.189, 6.125], [6.662, 0.252, 9.384], [4.154, 3.998, 14.425], [6.574, 5.019, 8.033], [10.076, 2.051, 8.631], [5.82, 3.424, 5.71], [1.716, 3.008, 9.94], [6.795, 0.786, 10.884], [3.649, 2.272, 12.442], [1.905, 6.067, 11.749], [6.456, 7.503, 5.352], [3.556, 1.13, 10.061], [9.85, 5.349, 9.842], [7.07, 8.876, 7.566], [2.196, 7.587, 12.246], [5.791, 3.722, 10.576], [6.569, 4.79, 9.631], [9.678, 4.897, 11.379], [3.856, 0.856, 11.656], [9.746, 10.28, 10.694], [3.097, 2.569, 7.742], [2.08, 8.963, 5.546], [1.762, 10.338, 6.377], [2.645, 7.499, 6.028], [8.332, 1.097, 7.026], [2.472, 10.2, 7.82], [7.482, 9.965, 5.206], [10.321, 6.966, 8.076], [2.431, 8.802, 9.966], [4.007, 6.961, 5.338], [0.625, 5.885, 9.006], [2.784, 10.2, 12.119], [2.395, 1.121, 5.622], [9.524, 10.087, 9.071], [4.381, 3.52, 9.777], [0.201, 0.15, 6.706], [9.241, 6.435, 6.955], [7.943, 5.784, 7.646], [0.222, 2.404, 10.111], [3.154, 8.936, 8.554], [0.198, 9.112, 11.398], [3.168, 2.551, 9.347], [5.884, 4.93, 5.054], [5.56, 4.147, 21.93], [5.562, 7.647, 21.923], [8.088, 0.654, 22.124], [0.023, 7.655, 19.839], [8.085, 7.652, 22.121], [4.304, 0.647, 23.507], [5.263, 0.568, 19.787], [9.553, 4.15, 23.519], [2.834, 7.644, 22.114], [3.854, 7.722, 18.24], [1.433, 5.869, 20.22], [0.313, 0.66, 21.926], [10.049, 9.401, 16.684], [1.392, 2.451, 20.298], [4.305, 4.145, 23.512], [7.911, 2.426, 18.372], [9.221, 6.75, 13.702], [5.593, 2.399, 23.887], [7.412, 9.414, 16.616], [0.309, 4.147, 21.936], [9.554, 7.65, 23.508], [7.87, 5.917, 18.765], [0.111, 4.133, 19.838], [3.154, 2.393, 23.942], [9.473, 9.423, 20.022], [9.11, 0.591, 18.203], [0.345, 9.402, 23.87], [6.611, 2.342, 20.282], [1.722, 9.398, 22.403], [0.311, 7.646, 21.925], [2.838, 0.65, 22.116], [3.155, 9.395, 23.928], [9.384, 5.84, 20.135], [0.147, 0.662, 19.779], [5.275, 4.048, 19.83], [6.805, 4.17, 18.53], [8.404, 5.905, 23.94], [9.557, 0.651, 23.51], [5.564, 0.657, 21.928], [1.718, 2.397, 22.416], [5.853, 2.837, 16.471], [5.593, 9.398, 23.874], [9.009, 7.566, 18.348], [6.97, 5.9, 22.412], [6.737, 9.394, 14.843], [8.085, 4.15, 22.133], [9.38, 2.476, 19.799], [3.155, 5.9, 23.938], [5.178, 7.674, 19.861], [6.972, 9.402, 22.411], [1.318, 7.631, 18.286], [4.136, 5.881, 19.986], [8.012, 9.332, 18.489], [3.382, 2.234, 16.756], [4.302, 7.645, 23.502], [1.717, 5.894, 22.415], [8.406, 9.401, 23.939], [2.71, 5.886, 18.484], [0.344, 5.902, 23.886], [6.969, 2.401, 22.418], [6.396, 7.397, 18.201], [5.401, 0.418, 15.109], [6.693, 9.387, 20.101], [1.467, 9.411, 20.157], [6.65, 5.956, 20.347], [3.991, 4.194, 18.197], [6.494, 0.918, 18.14], [7.826, 8.042, 13.799], [8.406, 2.4, 23.946], [5.593, 5.899, 23.879], [0.345, 2.397, 23.889], [2.834, 4.146, 22.13], [2.644, 2.483, 18.412], [4.095, 9.389, 20.127], [8.892, 2.38, 16.51], [8.436, 0.282, 14.616], [5.023, 1.214, 16.63], [8.997, 5.323, 15.126], [10.176, 4.583, 16.286], [1.46, 4.028, 18.257], [0.458, 1.012, 15.329], [9.282, 4.425, 18.021], [3.457, 5.938, 16.508], [2.704, 9.453, 18.438], [9.482, 0.631, 16.0], [0.23, 7.677, 14.641], [4.621, 4.203, 16.2], [5.264, 8.107, 15.31], [0.812, 8.143, 16.338], [4.178, 0.065, 18.0], [1.659, 0.776, 18.401], [0.395, 5.654, 12.284], [0.732, 3.579, 15.455], [4.993, 7.042, 16.665], [4.063, 2.265, 19.714], [2.268, 9.18, 16.61], [0.618, 6.032, 16.585], [5.909, 5.501, 16.277]]}, "structure_after_r2SCAN": {"cell_angstrom": [10.5, 10.5, 29.0], "elements": "Si Si O O O O O Si O O Si O O O Si O O O Si O O Si Si O O O O Si O O O O Si O Si O Si O Si O O O O O Si O Si Si Si O O Si Si O O O O O O Si O O O O O Si O Si Si O Si O O O O Hf O Hf Hf Hf O O O O O O Hf Hf Hf O O O Hf Hf Hf O O O O O Hf O O O O Hf Hf O O Hf O Hf O O O Hf Hf O O O Hf Hf O O Hf O Hf Hf O Hf O Hf O O O O O O O O O O O O Ti O O O Ti O Mo O O O O Ti Mo O Ti O Ti O O O O Ti O O O O", "tags": "00011101010000001100100100011011000111101101111110000000010110110001011022212212211211211212211211212222111122221212121212111122212211111111222211111111111111111111111111", "positions_angstrom": [[7.484, 8.54, 6.018], [7.099, 0.85, 6.006], [1.597, 6.34, 5.676], [5.424, 0.276, 11.774], [5.32, 4.22, 12.048], [8.255, 0.116, 11.33], [4.735, 9.194, 8.684], [1.838, 8.928, 11.45], [6.748, 2.186, 5.14], [0.303, 0.947, 10.866], [2.865, 2.581, 6.143], [6.34, 3.605, 7.251], [8.898, 7.745, 6.065], [1.711, 3.65, 5.706], [1.023, 4.974, 6.317], [5.766, 0.5, 6.906], [2.8, 4.874, 12.216], [8.296, 5.4, 11.946], [5.43, 6.338, 5.782], [4.28, 2.982, 5.503], [6.702, 2.376, 10.829], [6.027, 9.98, 8.157], [9.657, 0.68, 7.837], [9.831, 3.213, 11.168], [5.428, 6.012, 7.397], [2.886, 7.628, 7.632], [1.308, 4.886, 7.919], [3.901, 3.79, 12.736], [1.707, 6.166, 10.117], [9.919, 5.189, 6.125], [6.639, 0.264, 9.388], [3.978, 3.872, 14.337], [6.574, 5.019, 8.033], [10.076, 2.051, 8.631], [5.82, 3.424, 5.71], [1.72, 2.966, 9.952], [6.781, 0.752, 10.904], [3.596, 2.217, 12.355], [1.776, 6.019, 11.743], [6.456, 7.503, 5.352], [3.546, 1.063, 10.022], [9.829, 5.225, 9.744], [7.07, 8.876, 7.566], [2.1, 7.53, 12.257], [5.775, 3.698, 10.583], [6.544, 4.762, 9.627], [9.618, 4.81, 11.284], [3.82, 0.782, 11.616], [9.736, 10.252, 10.665], [3.097, 2.569, 7.742], [2.08, 8.963, 5.546], [1.762, 10.338, 6.377], [2.645, 7.499, 6.028], [8.332, 1.097, 7.026], [2.472, 10.2, 7.82], [7.482, 9.965, 5.206], [10.321, 6.966, 8.076], [2.438, 8.76, 9.966], [4.007, 6.961, 5.338], [0.599, 5.862, 8.989], [2.763, 10.129, 12.108], [2.395, 1.121, 5.622], [9.507, 10.074, 9.046], [4.373, 3.467, 9.788], [0.201, 0.15, 6.706], [9.241, 6.435, 6.955], [7.943, 5.784, 7.646], [0.226, 2.361, 10.109], [3.154, 8.936, 8.554], [0.166, 9.062, 11.342], [3.162, 2.506, 9.341], [5.884, 4.93, 5.054], [4.415, 3.943, 21.62], [4.417, 7.444, 21.614], [6.942, 0.45, 21.815], [-1.04, 7.47, 19.498], [6.94, 7.448, 21.812], [3.158, 0.443, 23.198], [4.219, 0.349, 19.518], [8.408, 3.946, 23.21], [1.688, 7.44, 21.805], [2.895, 7.495, 17.877], [0.357, 5.695, 19.807], [-0.832, 0.456, 21.616], [9.228, 9.239, 16.241], [0.282, 2.251, 19.992], [3.16, 3.941, 23.203], [6.816, 2.097, 17.919], [8.534, 6.741, 13.437], [4.448, 2.195, 23.578], [6.656, 9.256, 16.211], [-0.836, 3.944, 21.627], [8.408, 7.447, 23.199], [6.817, 5.766, 18.354], [-0.951, 3.936, 19.493], [2.009, 2.189, 23.632], [8.358, 9.23, 19.724], [8.186, 0.336, 17.835], [-0.8, 9.198, 23.561], [5.461, 2.073, 19.991], [0.577, 9.194, 22.094], [-0.834, 7.442, 21.616], [1.692, 0.446, 21.807], [2.01, 9.191, 23.619], [8.292, 5.63, 19.774], [-0.932, 0.492, 19.456], [4.311, 3.841, 19.536], [6.02, 3.911, 18.46], [7.259, 5.702, 23.631], [8.412, 0.447, 23.201], [4.419, 0.454, 21.618], [0.573, 2.194, 22.106], [5.029, 2.53, 16.603], [4.448, 9.194, 23.565], [8.037, 7.398, 17.985], [5.824, 5.696, 22.103], [5.923, 9.258, 14.465], [6.94, 3.947, 21.824], [8.316, 2.301, 19.368], [2.01, 5.696, 23.629], [4.119, 7.472, 19.571], [5.827, 9.198, 22.102], [0.388, 7.637, 18.035], [3.054, 5.689, 19.681], [6.931, 9.16, 18.215], [2.443, 1.996, 16.442], [3.157, 7.441, 23.193], [0.572, 5.691, 22.106], [7.261, 9.197, 23.63], [1.74, 5.683, 18.116], [-0.801, 5.698, 23.577], [5.824, 2.197, 22.108], [5.451, 7.455, 17.959], [4.506, 0.218, 14.87], [5.574, 9.18, 19.902], [0.349, 9.246, 19.904], [5.553, 5.812, 19.973], [3.083, 4.016, 17.887], [5.58, 0.448, 17.938], [7.023, 7.896, 13.45], [7.261, 2.196, 23.637], [4.448, 5.695, 23.57], [-0.8, 2.193, 23.58], [1.689, 3.942, 21.821], [1.658, 2.236, 18.069], [2.94, 9.163, 19.801], [7.773, 2.066, 16.138], [7.521, 0.114, 14.156], [4.015, 0.944, 16.388], [8.337, 5.397, 14.928], [9.498, 4.608, 16.055], [0.508, 3.815, 17.927], [-0.525, 0.909, 14.994], [8.441, 4.362, 17.582], [2.846, 5.686, 16.145], [1.647, 9.256, 18.256], [8.513, 0.409, 15.621], [-0.406, 7.587, 14.26], [4.061, 4.124, 16.123], [4.501, 7.874, 14.994], [0.045, 8.056, 15.999], [3.207, -0.139, 17.726], [0.677, 0.543, 18.131], [0.276, 5.549, 12.21], [-0.185, 3.388, 15.257], [4.179, 6.962, 16.425], [2.996, 2.06, 19.384], [1.466, 9.043, 16.291], [0.165, 5.932, 16.349], [5.344, 5.417, 16.444]]}, "run_times": ["melt and quench of 2 cells with the learned potential PET-MAD, 64 runs (170 atoms): 2,052 to 5,872 s each on 4 vCPUs (AMD EPYC, Intel Xeon).", "r²SCAN relaxation, 127 runs (170 atoms): 117 to 719 s each on 16 vCPUs (AMD EPYC, Intel Xeon).", "HSE06 single point, 4 runs (170 atoms): 478 to 1,026 s each on 16 vCPUs (AMD EPYC, Intel Xeon)."]}